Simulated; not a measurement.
{"formula": "NaClO4", "space_group": "Pnma", "property": "spin–orbit splittings at the band edges", "method": {"name": "r²SCAN with spin–orbit coupling", "program": "dft", "known_error": "In our tests on 11 semiconductors with no atom heavier than tellurium, r²SCAN's split-off energies were typically 5% under the measured ones (in Carrier and Wei, arXiv:cond-mat/0403409), while its gaps are usually too narrow, and its spin splittings have had only one test against measurement (Sakano et al., arXiv:1205.3005)."}, "notes": ["The bands, and so the gap, were made self-consistent with spin–orbit coupling, with no atom moved.", "The crystal has an inversion, which with time reversal keeps every level twofold, so no band's spins are split.", "The remaining notes are on the crystal's structure and ground state.", "A real form can lie above another if it is made at high pressure or temperature. DFT can also misrank two forms, as r²SCAN puts rutile above anatase, and hcp Co above bcc.", "The gap in r²SCAN is typically 20 to 30% too narrow, by our tests."], "caution": "The crystal's structure or ground state is in some doubt; see the notes after the results.", "values": {"r²SCAN_gap_without_the_coupling_eV": 6.44, "r²SCAN_gap_with_the_coupling_eV": 6.44, "valence_top_at": "Γ", "conduction_bottom_at": "Γ", "valence_spin_splitting_meV": 0, "valence_spin_splitting_coefficient_α_eV_Å": 0, "conduction_spin_splitting_meV": 0, "conduction_spin_splitting_coefficient_α_eV_Å": 0}, "structure": {"cell": {"a": 7.759, "b": 5.467, "c": 7.193}, "sites": [["Na", "4c", 0.2064, 0.25, 0.2074], ["Cl", "4c", 0.0448, 0.25, 0.6765], ["O", "4c", 0.1945, 0.25, 0.5567], ["O", "4c", 0.3888, 0.25, 0.9319], ["O", "8d", 0.0486, 0.0329, 0.7931]], "relaxed_in": "r²SCAN", "starting_structure": "a calculated one from the Materials Project"}, "ground_state": {"method": "r²SCAN", "program": "dft", "energy_above_hull_meV_per_atom": 83, "magnetic_order": "none"}, "notes_on_the_results": {"notes": ["Without the coupling, neither edge is a threefold level that lies clear of the other bands, so no split-off energy is given.", "The remaining notes are on the crystal's structure and ground state.", "Another structure of this formula, a measured one (COD 8103733) in space group Cmcm, lies 17 meV per atom below the crystal."]}, "run_times": {"this_property": ["r²SCAN+SOC single point with band energies (24 atoms, 36 k-points, with a search for the band edges over many further k-points): 15 s on 16 vCPUs (AMD EPYC)."]}}